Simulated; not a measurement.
{"material": "amorphous Hf₀.₇Si₀.₃O₁.₄₅N₀.₃₆ on GaN", "family": "amorphous insulators on GaN and silicon carbide", "design": {"channel": "GaN", "host": "Hf", "guest": "Si", "share": 0.3, "nitrogen": 0.2}, "what": "one periodic stack of amorphous Hf₀.₇Si₀.₃O₁.₄₅N₀.₃₆ and GaN(0001), with two interfaces", "formula": "Ga120Hf28H18N136O65Si12", "method": "Quenched from the melt with the learned potential PET-MAD, and partly relaxed in r²SCAN with the channel's inner planes held. The barriers use this stack's line-up, HSE06 edges for the channel, and dielectric-dependent PBE0 edges for the vibrating glass. The channel is two mirrored halves, whose backs are capped with hydrogen and face each other across a gap.", "check_against_measurements": {"summary": "Barriers for holes were compared with 18 photoemission values from three groups, mostly of simple oxides on GaN. A change of insulator within one group's values was 0.63 eV off, against 1.03 eV for predicting no change, but among the metal oxides alone it was hardly better than predicting no change. Barriers for electrons failed the same check (1.6 eV off, no better than no change), and oxynitrides, the interface's own dipole and the other properties are unchecked.", "properties": {"barrier for holes": {"bar": "missed, with an error in a change of 0.63 eV, where 0.5 was allowed and predicting no change gives 1.03", "least_change_taken_as_resolved": "0.65 eV"}}, "failed": {"barrier for electrons": "an error in a change of 1.63 eV, against a bar of 0.50 and 1.60 for predicting no change"}}, "known_limit": "Against 12 measured cases on GaN and SiC, ten of this method's conduction edges were within about 0.8 eV, as often high as low. MgO's was about 3 eV too low, and that of an oxide of Al and Ti 1.5 eV too high. So a change in the barrier for electrons between insulators was no better than predicting none.", "caveats": ["By our own rule, a cell is partly crystallised if its cations' strongest Bragg peak is over half a perfect crystal's. Glassy ones have 0.15 to 0.4 of it, and some lie between.", "The hybrid's gaps of these glasses can miss those of real films by about 2 eV either way. Silica's is 9.9 eV against a measured 8.9 (Afanas'ev and Stesmans, 2000), and MgO's barriers on GaN are 2.3 eV for holes and 0.1 for electrons, against a measured 1.2 and 2.8 (Supardan and colleagues, 2019)."], "against_photoemission": "This very pair wasn't compared. In the check's HfO₂ on GaN, the barrier for holes is 0.31 eV above the median of 2 series of measurements (whose values span 1.3 eV). Nitrogen moves the valence edge, and this design may miss by another amount.", "quench_ps": 13.8, "partly_crystallised": false, "strongest_bragg_peak_of_the_cations": 0.302, "barriers_ev": {"electrons": 1.959, "holes": 0.153}, "r2scan_gap_at_one_k_point_ev": 1.541, "largest_force_left_ev_angstrom": 0.117, "structure_from_learned_potential": {"lattice_angstrom": [[9.567, 5.524, 0.0], [-9.567, 5.524, 0.0], [0.0, 0.0, 46.311]], "sites_fractional": [["Ga", 0.9995, 0.5031, 0.6082], ["Ga", 0.1675, 0.8419, 0.607], ["Ga", 0.9957, 0.9997, 0.6037], ["Ga", 0.166, 0.3322, 0.5983], ["Ga", 0.3362, 0.6725, 0.6054], ["Ga", 0.3395, 0.172, 0.606], ["Ga", 0.5028, 0.5038, 0.6039], ["Ga", 0.6662, 0.8341, 0.6055], ["Ga", 0.5038, 0.0039, 0.6092], ["Ga", 0.6687, 0.3323, 0.6056], ["Ga", 0.8279, 0.6626, 0.6031], ["Ga", 0.8298, 0.1663, 0.6048], ["N", 0.1672, 0.6708, 0.594], ["N", 0.3362, 0.0029, 0.5925], ["N", 0.1678, 0.1665, 0.5912], ["N", 0.3328, 0.5028, 0.5922], ["N", 0.5003, 0.8369, 0.592], ["N", 0.5034, 0.3387, 0.5916], ["N", 0.6647, 0.6684, 0.5903], ["N", 0.83, 0.0003, 0.5913], ["N", 0.6632, 0.1654, 0.5911], ["N", 0.8353, 0.497, 0.5914], ["N", 0.9987, 0.8333, 0.5917], ["N", 0.0012, 0.3376, 0.5926], ["Ga", 0.1663, 0.6674, 0.5506], ["Ga", 0.3346, 0.9999, 0.5505], ["Ga", 0.1673, 0.1649, 0.5487], ["Ga", 0.335, 0.5022, 0.5488], ["Ga", 0.5007, 0.8353, 0.5501], ["Ga", 0.5008, 0.3337, 0.5496], ["Ga", 0.6668, 0.6675, 0.5489], ["Ga", 0.8321, 0.9996, 0.5494], ["Ga", 0.6648, 0.1657, 0.5497], ["Ga", 0.8334, 0.4987, 0.5496], ["Ga", 0.0005, 0.833, 0.5495], ["Ga", 0.998, 0.3342, 0.5493], ["N", 0.0, 0.5, 0.5359], ["N", 0.1667, 0.8333, 0.5359], ["N", 0.0, 0.0, 0.5359], ["N", 0.1667, 0.3333, 0.5359], ["N", 0.3333, 0.6667, 0.5359], ["N", 0.3333, 0.1667, 0.5359], ["N", 0.5, 0.5, 0.5359], ["N", 0.6667, 0.8333, 0.5359], ["N", 0.5, 0.0, 0.5359], ["N", 0.6667, 0.3333, 0.5359], ["N", 0.8333, 0.6667, 0.5359], ["N", 0.8333, 0.1667, 0.5359], ["Ga", 0.0, 0.5, 0.4937], ["Ga", 0.1667, 0.8333, 0.4937], ["Ga", 0.0, 0.0, 0.4937], ["Ga", 0.1667, 0.3333, 0.4937], ["Ga", 0.3333, 0.6667, 0.4937], ["Ga", 0.3333, 0.1667, 0.4937], ["Ga", 0.5, 0.5, 0.4937], ["Ga", 0.6667, 0.8333, 0.4937], ["Ga", 0.5, 0.0, 0.4937], ["Ga", 0.6667, 0.3333, 0.4937], ["Ga", 0.8333, 0.6667, 0.4937], ["Ga", 0.8333, 0.1667, 0.4937], ["N", 0.1667, 0.6667, 0.4799], ["N", 0.3333, 1.0, 0.4799], ["N", 0.1667, 0.1667, 0.4799], ["N", 0.3333, 0.5, 0.4799], ["N", 0.5, 0.8333, 0.4799], ["N", 0.5, 0.3333, 0.4799], ["N", 0.6667, 0.6667, 0.4799], ["N", 0.8333, 1.0, 0.4799], ["N", 0.6667, 0.1667, 0.4799], ["N", 0.8333, 0.5, 0.4799], ["N", 0.0, 0.8333, 0.4799], ["N", 1.0, 0.3333, 0.4799], ["Ga", 0.1667, 0.6667, 0.4376], ["Ga", 0.3333, 1.0, 0.4376], ["Ga", 0.1667, 0.1667, 0.4376], ["Ga", 0.3333, 0.5, 0.4376], ["Ga", 0.5, 0.8333, 0.4376], ["Ga", 0.5, 0.3333, 0.4376], ["Ga", 0.6667, 0.6667, 0.4376], ["Ga", 0.8333, 1.0, 0.4376], ["Ga", 0.6667, 0.1667, 0.4376], ["Ga", 0.8333, 0.5, 0.4376], ["Ga", 0.0, 0.8333, 0.4376], ["Ga", 1.0, 0.3333, 0.4376], ["N", 0.0, 0.5, 0.4238], ["N", 0.1667, 0.8333, 0.4238], ["N", 0.0, 0.0, 0.4238], ["N", 0.1667, 0.3333, 0.4238], ["N", 0.3333, 0.6667, 0.4238], ["N", 0.3333, 0.1667, 0.4238], ["N", 0.5, 0.5, 0.4238], ["N", 0.6667, 0.8333, 0.4238], ["N", 0.5, 0.0, 0.4238], ["N", 0.6667, 0.3333, 0.4238], ["N", 0.8333, 0.6667, 0.4238], ["N", 0.8333, 0.1667, 0.4238], ["Ga", 0.0, 0.5, 0.3815], ["Ga", 0.1667, 0.8333, 0.3815], ["Ga", 0.0, 0.0, 0.3815], ["Ga", 0.1667, 0.3333, 0.3815], ["Ga", 0.3333, 0.6667, 0.3815], ["Ga", 0.3333, 0.1667, 0.3815], ["Ga", 0.5, 0.5, 0.3815], ["Ga", 0.6667, 0.8333, 0.3815], ["Ga", 0.5, 0.0, 0.3815], ["Ga", 0.6667, 0.3333, 0.3815], ["Ga", 0.8333, 0.6667, 0.3815], ["Ga", 0.8333, 0.1667, 0.3815], ["N", 0.1667, 0.6667, 0.3677], ["N", 0.3333, 1.0, 0.3677], ["N", 0.1667, 0.1667, 0.3677], ["N", 0.3333, 0.5, 0.3677], ["N", 0.5, 0.8333, 0.3677], ["N", 0.5, 0.3333, 0.3677], ["N", 0.6667, 0.6667, 0.3677], ["N", 0.8333, 1.0, 0.3677], ["N", 0.6667, 0.1667, 0.3677], ["N", 0.8333, 0.5, 0.3677], ["N", 0.0, 0.8333, 0.3677], ["N", 1.0, 0.3333, 0.3677], ["H", 0.3333, 1.0, 0.3457], ["H", 0.1667, 0.1667, 0.3457], ["H", 0.3333, 0.5, 0.3457], ["H", 0.5, 0.8333, 0.3457], ["H", 0.6667, 0.6667, 0.3457], ["H", 0.6667, 0.1667, 0.3457], ["H", 0.8333, 0.5, 0.3457], ["H", 0.0, 0.8333, 0.3457], ["H", 1.0, 0.3333, 0.3457], ["Ga", 0.0014, 0.4955, 0.0], ["Ga", 0.1684, 0.8312, 0.9986], ["Ga", 0.0022, 0.997, 0.0006], ["Ga", 0.1673, 0.33, 0.0001], ["Ga", 0.3341, 0.6656, 0.9999], ["Ga", 0.3356, 0.1654, 0.9997], ["Ga", 0.502, 0.493, 0.0006], ["Ga", 0.667, 0.83, 0.0014], ["Ga", 0.4982, 0.998, 0.0005], ["Ga", 0.666, 0.3304, 0.0005], ["Ga", 0.8367, 0.6641, 0.9998], ["Ga", 0.8362, 0.168, 0.0016], ["N", 0.1666, 0.6631, 0.0133], ["N", 0.3331, 0.9976, 0.0141], ["N", 0.1673, 0.1646, 0.0139], ["N", 0.3357, 0.4982, 0.0129], ["N", 0.5009, 0.8316, 0.0143], ["N", 0.5002, 0.3302, 0.0153], ["N", 0.6679, 0.6627, 0.0135], ["N", 0.8347, 0.9989, 0.0135], ["N", 0.6671, 0.1639, 0.0139], ["N", 0.8354, 0.497, 0.0133], ["N", 0.0018, 0.8302, 0.0143], ["N", 0.0017, 0.3323, 0.0149], ["Ga", 0.1666, 0.6666, 0.0557], ["Ga", 0.333, 0.9997, 0.0559], ["Ga", 0.1672, 0.1665, 0.0559], ["Ga", 0.3337, 0.4998, 0.0556], ["Ga", 0.4999, 0.8332, 0.0562], ["Ga", 0.4996, 0.3326, 0.0566], ["Ga", 0.667, 0.6657, 0.056], ["Ga", 0.834, 0.0001, 0.0562], ["Ga", 0.6664, 0.1663, 0.0561], ["Ga", 0.8338, 0.4997, 0.0558], ["Ga", 0.0007, 0.8329, 0.056], ["Ga", 0.0006, 0.3338, 0.0565], ["N", 0.0, 0.5, 0.0699], ["N", 0.1667, 0.8333, 0.0699], ["N", 0.0, 0.0, 0.0699], ["N", 0.1667, 0.3333, 0.0699], ["N", 0.3333, 0.6667, 0.0699], ["N", 0.3333, 0.1667, 0.0699], ["N", 0.5, 0.5, 0.0699], ["N", 0.6667, 0.8333, 0.0699], ["N", 0.5, 0.0, 0.0699], ["N", 0.6667, 0.3333, 0.0699], ["N", 0.8333, 0.6667, 0.0699], ["N", 0.8333, 0.1667, 0.0699], ["Ga", 0.0, 0.5, 0.1122], ["Ga", 0.1667, 0.8333, 0.1122], ["Ga", 0.0, 0.0, 0.1122], ["Ga", 0.1667, 0.3333, 0.1122], ["Ga", 0.3333, 0.6667, 0.1122], ["Ga", 0.3333, 0.1667, 0.1122], ["Ga", 0.5, 0.5, 0.1122], ["Ga", 0.6667, 0.8333, 0.1122], ["Ga", 0.5, 0.0, 0.1122], ["Ga", 0.6667, 0.3333, 0.1122], ["Ga", 0.8333, 0.6667, 0.1122], ["Ga", 0.8333, 0.1667, 0.1122], ["N", 0.1667, 0.6667, 0.126], ["N", 0.3333, 1.0, 0.126], ["N", 0.1667, 0.1667, 0.126], ["N", 0.3333, 0.5, 0.126], ["N", 0.5, 0.8333, 0.126], ["N", 0.5, 0.3333, 0.126], ["N", 0.6667, 0.6667, 0.126], ["N", 0.8333, 1.0, 0.126], ["N", 0.6667, 0.1667, 0.126], ["N", 0.8333, 0.5, 0.126], ["N", 0.0, 0.8333, 0.126], ["N", 1.0, 0.3333, 0.126], ["Ga", 0.1667, 0.6667, 0.1682], ["Ga", 0.3333, 1.0, 0.1682], ["Ga", 0.1667, 0.1667, 0.1682], ["Ga", 0.3333, 0.5, 0.1682], ["Ga", 0.5, 0.8333, 0.1682], ["Ga", 0.5, 0.3333, 0.1682], ["Ga", 0.6667, 0.6667, 0.1682], ["Ga", 0.8333, 1.0, 0.1682], ["Ga", 0.6667, 0.1667, 0.1682], ["Ga", 0.8333, 0.5, 0.1682], ["Ga", 0.0, 0.8333, 0.1682], ["Ga", 1.0, 0.3333, 0.1682], ["N", 0.0, 0.5, 0.1821], ["N", 0.1667, 0.8333, 0.1821], ["N", 0.0, 0.0, 0.1821], ["N", 0.1667, 0.3333, 0.1821], ["N", 0.3333, 0.6667, 0.1821], ["N", 0.3333, 0.1667, 0.1821], ["N", 0.5, 0.5, 0.1821], ["N", 0.6667, 0.8333, 0.1821], ["N", 0.5, 0.0, 0.1821], ["N", 0.6667, 0.3333, 0.1821], ["N", 0.8333, 0.6667, 0.1821], ["N", 0.8333, 0.1667, 0.1821], ["Ga", 0.0, 0.5, 0.2243], ["Ga", 0.1667, 0.8333, 0.2243], ["Ga", 0.0, 0.0, 0.2243], ["Ga", 0.1667, 0.3333, 0.2243], ["Ga", 0.3333, 0.6667, 0.2243], ["Ga", 0.3333, 0.1667, 0.2243], ["Ga", 0.5, 0.5, 0.2243], ["Ga", 0.6667, 0.8333, 0.2243], ["Ga", 0.5, 0.0, 0.2243], ["Ga", 0.6667, 0.3333, 0.2243], ["Ga", 0.8333, 0.6667, 0.2243], ["Ga", 0.8333, 0.1667, 0.2243], ["N", 0.1667, 0.6667, 0.2381], ["N", 0.3333, 1.0, 0.2381], ["N", 0.1667, 0.1667, 0.2381], ["N", 0.3333, 0.5, 0.2381], ["N", 0.5, 0.8333, 0.2381], ["N", 0.5, 0.3333, 0.2381], ["N", 0.6667, 0.6667, 0.2381], ["N", 0.8333, 1.0, 0.2381], ["N", 0.6667, 0.1667, 0.2381], ["N", 0.8333, 0.5, 0.2381], ["N", 0.0, 0.8333, 0.2381], ["N", 1.0, 0.3333, 0.2381], ["H", 0.3333, 1.0, 0.2602], ["H", 0.1667, 0.1667, 0.2602], ["H", 0.3333, 0.5, 0.2602], ["H", 0.5, 0.8333, 0.2602], ["H", 0.6667, 0.6667, 0.2602], ["H", 0.6667, 0.1667, 0.2602], ["H", 0.8333, 0.5, 0.2602], ["H", 0.0, 0.8333, 0.2602], ["H", 1.0, 0.3333, 0.2602], ["N", 0.17, 0.8666, 0.6491], ["Si", 0.7788, 0.9964, 0.7199], ["O", 0.3206, 0.988, 0.9093], ["O", 0.8521, 0.672, 0.9598], ["O", 0.1581, 0.1242, 0.7475], ["O", 0.4003, 0.7397, 0.7579], ["O", 0.0391, 0.1959, 0.8637], ["O", 0.613, 0.2829, 0.6972], ["O", 0.864, 0.041, 0.6891], ["O", 0.1506, 0.4455, 0.7486], ["O", 0.6504, 0.0318, 0.7135], ["N", 0.3568, 0.3231, 0.861], ["O", 0.367, 0.8226, 0.7116], ["Hf", 0.7532, 0.3486, 0.8811], ["O", 0.2029, 0.1528, 0.9054], ["Si", 0.5017, 0.3192, 0.9475], ["O", 0.8845, 0.1617, 0.7984], ["O", 0.7093, 0.8236, 0.7253], ["Hf", 0.9678, 0.2957, 0.762], ["O", 0.0106, 0.5345, 0.6482], ["O", 0.1338, 0.326, 0.9613], ["Si", 0.9987, 0.3239, 0.9475], ["O", 0.3692, 0.7613, 0.8603], ["O", 0.5055, 0.9858, 0.9605], ["Hf", 0.2154, 0.6368, 0.7353], ["Hf", 0.1975, 0.1665, 0.7878], ["Hf", 0.5116, 0.3553, 0.6694], ["O", 0.9995, 0.8216, 0.9145], ["O", 0.8038, 0.6298, 0.6413], ["N", 0.5255, 0.316, 0.9102], ["O", 0.1988, 0.473, 0.8529], ["Hf", 0.557, 0.7847, 0.8714], ["Hf", 0.8563, 0.0994, 0.8852], ["O", 0.1626, 0.7535, 0.7598], ["Hf", 0.4483, 0.1502, 0.8104], ["O", 0.998, 0.4704, 0.9583], ["O", 0.5508, 0.5805, 0.7981], ["Si", 0.9804, 0.5317, 0.8209], ["O", 0.482, 0.1409, 0.8513], ["Hf", 0.9583, 0.7127, 0.6674], ["N", 0.8385, 0.3661, 0.7534], ["Hf", 0.5502, 0.491, 0.8852], ["O", 0.6689, 0.5598, 0.7025], ["Hf", 0.2315, 0.8438, 0.7974], ["O", 0.1707, 0.6738, 0.9115], ["O", 0.0201, 0.4336, 0.8006], ["Si", 0.7563, 0.3998, 0.7806], ["Hf", 0.2076, 0.3316, 0.8922], ["N", 0.3467, 0.1795, 0.959], ["Hf", 0.7631, 0.4409, 0.72], ["O", 0.8483, 0.1909, 0.9606], ["Hf", 0.1824, 0.0099, 0.9388], ["O", 0.4882, 0.5138, 0.6456], ["O", 0.0058, 0.9759, 0.9608], ["Hf", 0.3785, 0.1638, 0.8848], ["O", 0.0146, 0.3031, 0.9126], ["O", 0.8899, 0.1104, 0.7417], ["O", 0.3411, 0.621, 0.8125], ["O", 0.3202, 0.0117, 0.6904], ["Hf", 0.3457, 0.8474, 0.6699], ["O", 0.7163, 0.1512, 0.904], ["O", 0.8392, 0.9976, 0.922], ["O", 0.6492, 0.3123, 0.6452], ["Si", 0.2551, 0.6371, 0.8413], ["Hf", 0.3309, 0.8258, 0.931], ["O", 0.6014, 0.8661, 0.8257], ["Hf", 0.3667, 0.4431, 0.8269], ["N", 0.4056, 0.3202, 0.7893], ["O", 0.6398, 0.3284, 0.9618], ["O", 0.3697, 0.6831, 0.6469], ["N", 0.6647, 0.4522, 0.7601], ["O", 0.6714, 0.8249, 0.9609], ["Hf", 0.0043, 0.6472, 0.932], ["N", 0.2287, 0.0225, 0.8064], ["O", 0.6436, 0.7937, 0.6442], ["Si", 0.506, 0.6656, 0.6576], ["O", 0.6721, 0.4435, 0.8609], ["Hf", 0.6664, 0.0071, 0.9372], ["O", 0.1379, 0.0731, 0.6863], ["N", 0.5119, 0.9984, 0.6505], ["N", 0.4459, 0.9684, 0.7972], ["O", 0.6444, 0.9473, 0.7716], ["Si", 0.2379, 0.0395, 0.6635], ["Hf", 0.4916, 0.952, 0.7451], ["Si", 0.969, 0.994, 0.6763], ["O", 0.3923, 0.3136, 0.7037], ["O", 0.3522, 0.6783, 0.9598], ["O", 0.8223, 0.186, 0.6428], ["Hf", 0.3039, 0.1341, 0.7221], ["O", 0.7852, 0.1646, 0.8483], ["Hf", 0.8407, 0.8199, 0.9346], ["O", 0.424, 0.0879, 0.746], ["Si", 0.6094, 0.6555, 0.7165], ["O", 0.8765, 0.3362, 0.6919], ["N", 0.3778, 0.5034, 0.9066], ["Si", 0.5339, 0.4729, 0.7713], ["Si", 0.0029, 0.4908, 0.683], ["O", 0.8534, 0.5299, 0.8033], ["O", 0.9148, 0.8387, 0.6877], ["O", 0.5194, 0.6044, 0.8532], ["Hf", 0.5217, 0.7463, 0.7906], ["O", 0.9922, 0.0124, 0.6423], ["N", 0.5205, 0.8329, 0.9136], ["Hf", 0.9926, 0.2916, 0.8325], ["O", 0.7588, 0.915, 0.8688], ["O", 0.5051, 0.4736, 0.9591], ["Hf", 0.676, 0.0594, 0.8102], ["O", 0.5172, 0.5717, 0.7455], ["O", 0.6646, 0.6752, 0.9099], ["Hf", 0.6896, 0.1732, 0.671], ["O", 0.1638, 0.5584, 0.6937], ["N", 0.1783, 0.83, 0.9581], ["O", 0.8603, 0.4918, 0.9076], ["N", 0.947, 0.5922, 0.7006], ["N", 0.1346, 0.679, 0.8277], ["O", 0.9228, 0.4303, 0.8499], ["N", 0.3459, 0.1886, 0.6461], ["Hf", 0.4874, 0.6423, 0.9369], ["O", 0.6637, 0.2511, 0.7996], ["O", 0.5017, 0.6577, 0.6923], ["O", 0.1629, 0.3001, 0.8101]]}, "structure_after_r2scan": {"lattice_angstrom": [[9.567, 5.524, 0.0], [-9.567, 5.524, 0.0], [0.0, 0.0, 46.311]], "sites_fractional": [["Ga", 0.0004, 0.506, 0.6087], ["Ga", 0.1681, 0.8436, 0.6074], ["Ga", 0.9953, 0.0005, 0.604], ["Ga", 0.1662, 0.3331, 0.5991], ["Ga", 0.3369, 0.674, 0.6056], ["Ga", 0.3401, 0.1725, 0.606], ["Ga", 0.503, 0.5055, 0.6042], ["Ga", 0.6671, 0.8357, 0.6054], ["Ga", 0.5049, 0.0046, 0.6105], ["Ga", 0.6692, 0.3325, 0.6054], ["Ga", 0.8269, 0.6627, 0.6039], ["Ga", 0.8305, 0.1675, 0.6052], ["N", 0.1683, 0.6726, 0.594], ["N", 0.3373, 0.0039, 0.5926], ["N", 0.1676, 0.167, 0.5914], ["N", 0.3332, 0.5036, 0.5923], ["N", 0.5011, 0.8381, 0.5921], ["N", 0.5039, 0.3404, 0.5918], ["N", 0.6651, 0.6691, 0.5903], ["N", 0.8306, 0.0018, 0.5911], ["N", 0.6636, 0.1656, 0.5912], ["N", 0.8358, 0.4986, 0.5916], ["N", 0.9979, 0.8336, 0.592], ["N", 0.0019, 0.3397, 0.5928], ["Ga", 0.1666, 0.6678, 0.5508], ["Ga", 0.335, 1.0, 0.5507], ["Ga", 0.1672, 0.1651, 0.5489], ["Ga", 0.3349, 0.5023, 0.549], ["Ga", 0.5008, 0.8358, 0.5503], ["Ga", 0.501, 0.334, 0.5497], ["Ga", 0.6669, 0.6676, 0.549], ["Ga", 0.8321, 0.9998, 0.5495], ["Ga", 0.6645, 0.1653, 0.55], ["Ga", 0.8335, 0.4991, 0.5499], ["Ga", 0.0003, 0.8329, 0.5499], ["Ga", 0.9982, 0.3345, 0.5496], ["N", 0.0, 0.5, 0.5359], ["N", 0.1667, 0.8333, 0.5359], ["N", 0.0, 0.0, 0.5359], ["N", 0.1667, 0.3333, 0.5359], ["N", 0.3333, 0.6667, 0.5359], ["N", 0.3333, 0.1667, 0.5359], ["N", 0.5, 0.5, 0.5359], ["N", 0.6667, 0.8333, 0.5359], ["N", 0.5, 0.0, 0.5359], ["N", 0.6667, 0.3333, 0.5359], ["N", 0.8333, 0.6667, 0.5359], ["N", 0.8333, 0.1667, 0.5359], ["Ga", 0.0, 0.5, 0.4937], ["Ga", 0.1667, 0.8333, 0.4937], ["Ga", 0.0, 0.0, 0.4937], ["Ga", 0.1667, 0.3333, 0.4937], ["Ga", 0.3333, 0.6667, 0.4937], ["Ga", 0.3333, 0.1667, 0.4937], ["Ga", 0.5, 0.5, 0.4937], ["Ga", 0.6667, 0.8333, 0.4937], ["Ga", 0.5, 0.0, 0.4937], ["Ga", 0.6667, 0.3333, 0.4937], ["Ga", 0.8333, 0.6667, 0.4937], ["Ga", 0.8333, 0.1667, 0.4937], ["N", 0.1667, 0.6667, 0.4799], ["N", 0.3333, 1.0, 0.4799], ["N", 0.1667, 0.1667, 0.4799], ["N", 0.3333, 0.5, 0.4799], ["N", 0.5, 0.8333, 0.4799], ["N", 0.5, 0.3333, 0.4799], ["N", 0.6667, 0.6667, 0.4799], ["N", 0.8333, 1.0, 0.4799], ["N", 0.6667, 0.1667, 0.4799], ["N", 0.8333, 0.5, 0.4799], ["N", 0.0, 0.8333, 0.4799], ["N", 1.0, 0.3333, 0.4799], ["Ga", 0.1667, 0.6667, 0.4376], ["Ga", 0.3333, 1.0, 0.4376], ["Ga", 0.1667, 0.1667, 0.4376], ["Ga", 0.3333, 0.5, 0.4376], ["Ga", 0.5, 0.8333, 0.4376], ["Ga", 0.5, 0.3333, 0.4376], ["Ga", 0.6667, 0.6667, 0.4376], ["Ga", 0.8333, 1.0, 0.4376], ["Ga", 0.6667, 0.1667, 0.4376], ["Ga", 0.8333, 0.5, 0.4376], ["Ga", 0.0, 0.8333, 0.4376], ["Ga", 1.0, 0.3333, 0.4376], ["N", 0.0, 0.5, 0.4238], ["N", 0.1667, 0.8333, 0.4238], ["N", 0.0, 0.0, 0.4238], ["N", 0.1667, 0.3333, 0.4238], ["N", 0.3333, 0.6667, 0.4238], ["N", 0.3333, 0.1667, 0.4238], ["N", 0.5, 0.5, 0.4238], ["N", 0.6667, 0.8333, 0.4238], ["N", 0.5, 0.0, 0.4238], ["N", 0.6667, 0.3333, 0.4238], ["N", 0.8333, 0.6667, 0.4238], ["N", 0.8333, 0.1667, 0.4238], ["Ga", 0.0, 0.5, 0.3815], ["Ga", 0.1667, 0.8333, 0.3815], ["Ga", 0.0, 0.0, 0.3815], ["Ga", 0.1667, 0.3333, 0.3815], ["Ga", 0.3333, 0.6667, 0.3815], ["Ga", 0.3333, 0.1667, 0.3815], ["Ga", 0.5, 0.5, 0.3815], ["Ga", 0.6667, 0.8333, 0.3815], ["Ga", 0.5, 0.0, 0.3815], ["Ga", 0.6667, 0.3333, 0.3815], ["Ga", 0.8333, 0.6667, 0.3815], ["Ga", 0.8333, 0.1667, 0.3815], ["N", 0.1667, 0.6667, 0.3677], ["N", 0.3333, 1.0, 0.3677], ["N", 0.1667, 0.1667, 0.3677], ["N", 0.3333, 0.5, 0.3677], ["N", 0.5, 0.8333, 0.3677], ["N", 0.5, 0.3333, 0.3677], ["N", 0.6667, 0.6667, 0.3677], ["N", 0.8333, 1.0, 0.3677], ["N", 0.6667, 0.1667, 0.3677], ["N", 0.8333, 0.5, 0.3677], ["N", 0.0, 0.8333, 0.3677], ["N", 1.0, 0.3333, 0.3677], ["H", 0.3333, 1.0, 0.3457], ["H", 0.1667, 0.1667, 0.3457], ["H", 0.3333, 0.5, 0.3457], ["H", 0.5, 0.8333, 0.3457], ["H", 0.6667, 0.6667, 0.3457], ["H", 0.6667, 0.1667, 0.3457], ["H", 0.8333, 0.5, 0.3457], ["H", 0.0, 0.8333, 0.3457], ["H", 1.0, 0.3333, 0.3457], ["Ga", 0.0001, 0.496, 0.9999], ["Ga", 0.1674, 0.8318, 0.9983], ["Ga", 0.0009, 0.9969, 0.0007], ["Ga", 0.1659, 0.3303, 0.0004], ["Ga", 0.3329, 0.666, 0.9998], ["Ga", 0.3344, 0.1658, 0.9996], ["Ga", 0.5009, 0.4932, 0.0007], ["Ga", 0.6659, 0.8302, 0.0015], ["Ga", 0.4971, 0.9979, 0.0004], ["Ga", 0.6642, 0.3305, 0.0003], ["Ga", 0.8358, 0.6644, 0.9996], ["Ga", 0.8352, 0.1685, 0.0017], ["N", 0.1655, 0.6633, 0.0132], ["N", 0.3325, 0.9981, 0.0141], ["N", 0.166, 0.1647, 0.014], ["N", 0.3348, 0.4986, 0.013], ["N", 0.4997, 0.8314, 0.0143], ["N", 0.4992, 0.3304, 0.0154], ["N", 0.6673, 0.6629, 0.0135], ["N", 0.8338, 0.9994, 0.0136], ["N", 0.6662, 0.1645, 0.0138], ["N", 0.8341, 0.497, 0.0132], ["N", 0.0006, 0.8303, 0.0143], ["N", 0.0006, 0.333, 0.0151], ["Ga", 0.1664, 0.6667, 0.0555], ["Ga", 0.3329, 0.9998, 0.0558], ["Ga", 0.167, 0.1665, 0.0559], ["Ga", 0.3336, 0.5, 0.0556], ["Ga", 0.4997, 0.8333, 0.0561], ["Ga", 0.4995, 0.3326, 0.0565], ["Ga", 0.667, 0.6658, 0.0559], ["Ga", 0.8339, 0.0001, 0.0561], ["Ga", 0.6661, 0.1664, 0.056], ["Ga", 0.8336, 0.4997, 0.0556], ["Ga", 0.0006, 0.8328, 0.0559], ["Ga", 0.0004, 0.3339, 0.0566], ["N", 0.0, 0.5, 0.0699], ["N", 0.1667, 0.8333, 0.0699], ["N", 0.0, 0.0, 0.0699], ["N", 0.1667, 0.3333, 0.0699], ["N", 0.3333, 0.6667, 0.0699], ["N", 0.3333, 0.1667, 0.0699], ["N", 0.5, 0.5, 0.0699], ["N", 0.6667, 0.8333, 0.0699], ["N", 0.5, 0.0, 0.0699], ["N", 0.6667, 0.3333, 0.0699], ["N", 0.8333, 0.6667, 0.0699], ["N", 0.8333, 0.1667, 0.0699], ["Ga", 0.0, 0.5, 0.1122], ["Ga", 0.1667, 0.8333, 0.1122], ["Ga", 0.0, 0.0, 0.1122], ["Ga", 0.1667, 0.3333, 0.1122], ["Ga", 0.3333, 0.6667, 0.1122], ["Ga", 0.3333, 0.1667, 0.1122], ["Ga", 0.5, 0.5, 0.1122], ["Ga", 0.6667, 0.8333, 0.1122], ["Ga", 0.5, 0.0, 0.1122], ["Ga", 0.6667, 0.3333, 0.1122], ["Ga", 0.8333, 0.6667, 0.1122], ["Ga", 0.8333, 0.1667, 0.1122], ["N", 0.1667, 0.6667, 0.126], ["N", 0.3333, 1.0, 0.126], ["N", 0.1667, 0.1667, 0.126], ["N", 0.3333, 0.5, 0.126], ["N", 0.5, 0.8333, 0.126], ["N", 0.5, 0.3333, 0.126], ["N", 0.6667, 0.6667, 0.126], ["N", 0.8333, 1.0, 0.126], ["N", 0.6667, 0.1667, 0.126], ["N", 0.8333, 0.5, 0.126], ["N", 0.0, 0.8333, 0.126], ["N", 1.0, 0.3333, 0.126], ["Ga", 0.1667, 0.6667, 0.1682], ["Ga", 0.3333, 1.0, 0.1682], ["Ga", 0.1667, 0.1667, 0.1682], ["Ga", 0.3333, 0.5, 0.1682], ["Ga", 0.5, 0.8333, 0.1682], ["Ga", 0.5, 0.3333, 0.1682], ["Ga", 0.6667, 0.6667, 0.1682], ["Ga", 0.8333, 1.0, 0.1682], ["Ga", 0.6667, 0.1667, 0.1682], ["Ga", 0.8333, 0.5, 0.1682], ["Ga", 0.0, 0.8333, 0.1682], ["Ga", 1.0, 0.3333, 0.1682], ["N", 0.0, 0.5, 0.1821], ["N", 0.1667, 0.8333, 0.1821], ["N", 0.0, 0.0, 0.1821], ["N", 0.1667, 0.3333, 0.1821], ["N", 0.3333, 0.6667, 0.1821], ["N", 0.3333, 0.1667, 0.1821], ["N", 0.5, 0.5, 0.1821], ["N", 0.6667, 0.8333, 0.1821], ["N", 0.5, 0.0, 0.1821], ["N", 0.6667, 0.3333, 0.1821], ["N", 0.8333, 0.6667, 0.1821], ["N", 0.8333, 0.1667, 0.1821], ["Ga", 0.0, 0.5, 0.2243], ["Ga", 0.1667, 0.8333, 0.2243], ["Ga", 0.0, 0.0, 0.2243], ["Ga", 0.1667, 0.3333, 0.2243], ["Ga", 0.3333, 0.6667, 0.2243], ["Ga", 0.3333, 0.1667, 0.2243], ["Ga", 0.5, 0.5, 0.2243], ["Ga", 0.6667, 0.8333, 0.2243], ["Ga", 0.5, 0.0, 0.2243], ["Ga", 0.6667, 0.3333, 0.2243], ["Ga", 0.8333, 0.6667, 0.2243], ["Ga", 0.8333, 0.1667, 0.2243], ["N", 0.1667, 0.6667, 0.2381], ["N", 0.3333, 1.0, 0.2381], ["N", 0.1667, 0.1667, 0.2381], ["N", 0.3333, 0.5, 0.2381], ["N", 0.5, 0.8333, 0.2381], ["N", 0.5, 0.3333, 0.2381], ["N", 0.6667, 0.6667, 0.2381], ["N", 0.8333, 1.0, 0.2381], ["N", 0.6667, 0.1667, 0.2381], ["N", 0.8333, 0.5, 0.2381], ["N", 0.0, 0.8333, 0.2381], ["N", 1.0, 0.3333, 0.2381], ["H", 0.3333, 1.0, 0.2602], ["H", 0.1667, 0.1667, 0.2602], ["H", 0.3333, 0.5, 0.2602], ["H", 0.5, 0.8333, 0.2602], ["H", 0.6667, 0.6667, 0.2602], ["H", 0.6667, 0.1667, 0.2602], ["H", 0.8333, 0.5, 0.2602], ["H", 0.0, 0.8333, 0.2602], ["H", 1.0, 0.3333, 0.2602], ["N", 0.1678, 0.8707, 0.6492], ["Si", 0.7844, 0.0167, 0.7211], ["O", 0.3178, 0.9902, 0.9093], ["O", 0.85, 0.6716, 0.9597], ["O", 0.1607, 0.1368, 0.7476], ["O", 0.3924, 0.7654, 0.7611], ["O", 0.0367, 0.2101, 0.8628], ["O", 0.6247, 0.3017, 0.6966], ["O", 0.8706, 0.0541, 0.6904], ["O", 0.1443, 0.4753, 0.7471], ["O", 0.6584, 0.0539, 0.7139], ["N", 0.3556, 0.3284, 0.8598], ["O", 0.3801, 0.8423, 0.7127], ["Hf", 0.7448, 0.3462, 0.8782], ["O", 0.1991, 0.1552, 0.9052], ["Si", 0.4976, 0.3206, 0.9474], ["O", 0.8773, 0.1867, 0.799], ["O", 0.71, 0.8437, 0.7266], ["Hf", 0.9675, 0.3192, 0.7625], ["O", 0.0101, 0.5458, 0.6482], ["O", 0.1311, 0.328, 0.9618], ["Si", 0.9963, 0.3253, 0.9477], ["O", 0.3656, 0.7764, 0.8614], ["O", 0.5047, 0.9854, 0.9607], ["Hf", 0.2145, 0.6685, 0.7358], ["Hf", 0.1974, 0.1858, 0.7878], ["Hf", 0.5126, 0.3581, 0.6682], ["O", 0.9938, 0.8195, 0.9142], ["O", 0.7979, 0.6305, 0.6423], ["N", 0.5197, 0.3192, 0.9101], ["O", 0.198, 0.4904, 0.8524], ["Hf", 0.554, 0.7972, 0.8708], ["Hf", 0.8558, 0.1079, 0.8853], ["O", 0.1671, 0.7923, 0.7593], ["Hf", 0.4519, 0.1839, 0.814], ["O", 0.9939, 0.4707, 0.9584], ["O", 0.554, 0.601, 0.7995], ["Si", 0.9845, 0.5557, 0.8202], ["O", 0.4991, 0.157, 0.8538], ["Hf", 0.9555, 0.7199, 0.6677], ["N", 0.8315, 0.3807, 0.7543], ["Hf", 0.5497, 0.4974, 0.8849], ["O", 0.6755, 0.5828, 0.7054], ["Hf", 0.2381, 0.8749, 0.7979], ["O", 0.1648, 0.6722, 0.9114], ["O", 0.0235, 0.4566, 0.8001], ["Si", 0.7554, 0.4218, 0.7817], ["Hf", 0.2047, 0.3328, 0.8921], ["N", 0.3423, 0.1801, 0.9591], ["Hf", 0.7599, 0.4597, 0.7213], ["O", 0.8473, 0.1913, 0.9609], ["Hf", 0.179, 0.0104, 0.9385], ["O", 0.4896, 0.5182, 0.646], ["O", 0.0037, 0.9758, 0.961], ["Hf", 0.3756, 0.1665, 0.8853], ["O", 0.013, 0.305, 0.913], ["O", 0.8936, 0.1302, 0.7431], ["O", 0.3457, 0.642, 0.8133], ["O", 0.3152, 0.0136, 0.691], ["Hf", 0.3441, 0.8481, 0.6714], ["O", 0.7125, 0.151, 0.9046], ["O", 0.8383, 0.9992, 0.9212], ["O", 0.65, 0.3128, 0.6447], ["Si", 0.2545, 0.6556, 0.8412], ["Hf", 0.3255, 0.8251, 0.9303], ["O", 0.5947, 0.8855, 0.826], ["Hf", 0.3637, 0.4591, 0.8273], ["N", 0.4043, 0.3426, 0.7901], ["O", 0.6348, 0.3279, 0.9618], ["O", 0.3708, 0.685, 0.6466], ["N", 0.664, 0.4738, 0.7611], ["O", 0.6716, 0.8258, 0.9612], ["Hf", 0.9944, 0.6421, 0.9305], ["N", 0.2331, 0.0504, 0.809], ["O", 0.6464, 0.7976, 0.6441], ["Si", 0.5081, 0.6713, 0.6576], ["O", 0.6688, 0.4507, 0.8599], ["Hf", 0.6643, 0.0076, 0.937], ["O", 0.1383, 0.0817, 0.6855], ["N", 0.5111, 0.0005, 0.6519], ["N", 0.451, 0.0064, 0.7975], ["O", 0.6445, 0.9687, 0.7728], ["Si", 0.2372, 0.0416, 0.6636], ["Hf", 0.4969, 0.9762, 0.7464], ["Si", 0.9688, 0.0015, 0.6766], ["O", 0.3981, 0.3236, 0.7026], ["O", 0.3485, 0.6776, 0.9599], ["O", 0.8231, 0.1868, 0.643], ["Hf", 0.3021, 0.1444, 0.7216], ["O", 0.7843, 0.1881, 0.8501], ["Hf", 0.8372, 0.8211, 0.9346], ["O", 0.4323, 0.1126, 0.7444], ["Si", 0.6114, 0.6762, 0.7178], ["O", 0.8942, 0.3471, 0.691], ["N", 0.3747, 0.5011, 0.9073], ["Si", 0.5338, 0.4945, 0.7724], ["Si", 0.0093, 0.5068, 0.6833], ["O", 0.8585, 0.5565, 0.8027], ["O", 0.9164, 0.8474, 0.6886], ["O", 0.5162, 0.6147, 0.8543], ["Hf", 0.5229, 0.7647, 0.7909], ["O", 0.9835, 0.0122, 0.6424], ["N", 0.5183, 0.8327, 0.9138], ["Hf", 0.9926, 0.3132, 0.8329], ["O", 0.756, 0.9264, 0.8678], ["O", 0.5021, 0.4742, 0.9596], ["Hf", 0.671, 0.0813, 0.8113], ["O", 0.5173, 0.5974, 0.7471], ["O", 0.6623, 0.6737, 0.9108], ["Hf", 0.6986, 0.1842, 0.672], ["O", 0.1763, 0.6002, 0.6923], ["N", 0.1766, 0.8319, 0.9579], ["O", 0.854, 0.4842, 0.9065], ["N", 0.947, 0.6018, 0.7013], ["N", 0.1391, 0.7022, 0.827], ["O", 0.9244, 0.452, 0.8488], ["N", 0.3466, 0.1904, 0.6461], ["Hf", 0.4838, 0.6419, 0.9368], ["O", 0.6642, 0.2804, 0.8022], ["O", 0.505, 0.6719, 0.6924], ["O", 0.1583, 0.3175, 0.8092]]}, "definitions": "The barrier for holes is the channel's valence edge less the insulator's, and that for electrons is the insulator's conduction edge less the channel's. By our own rule, the glass's valence edge passes over one filled level for every 20 anions, which in oxides usually puts it 0.2 to 0.7 eV under the highest, and with nitrogen can put it further. Its conduction edge passes over up to as many empty levels that are spread over fewer than ten atoms.", "run_times": ["r²SCAN and HSE06 on the channel's crystal (4 atoms): 11 s on 16 vCPUs (Intel Xeon).", "melt, quench and vibrations of the glass with PET-MAD, 6 runs (104 atoms): 2,120 to 2,513 s each on 4 vCPUs (AMD EPYC).", "r²SCAN relaxation of the glass in the DFT code, 6 runs (104 atoms): 270 to 1,382 s each on 16 vCPUs (Intel Xeon).", "levels of the glass in the DFT code, once with HSE06 and twice with dielectric-dependent PBE0, 6 runs (104 atoms): 652 to 1,276 s each on 16 vCPUs (Intel Xeon).", "melt and quench of the insulator on the channel with PET-MAD, 10 runs (289 atoms): 601 to 1,875 s each on 16 vCPUs (AMD EPYC, Intel Xeon).", "r²SCAN relaxation of the stack in the DFT code, 10 runs (379 atoms): 541 to 1,577 s each on 16 vCPUs (Intel Xeon)."]}